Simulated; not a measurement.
{"material": "amorphous SiO₂/largely crystalline HfO₂ with an oxide layer of 50% Nb and 50% P", "family": "dipole layers between amorphous silica and largely crystalline hafnia", "design": {"dopant": "P", "codopant": "Nb", "share": 50}, "added_cations_1e14_per_cm2": {"Nb": 3.63, "P": 3.63}, "method": "Learned potentials made this structure. NEP89 quenched the two films, and PET-MAD relaxed them, and then, with every mass set to 25 u, melted the middle of the stack at 5000 K, held it at 3200 K for 4.5 ps, cooled it to 1400 K in 9 ps and then to 100 K, and relaxed it. r²SCAN at 500 eV (PAW, Γ point, dipole correction) then relaxed it for up to 12 steps, towards 0.12 eV/Å. Atoms tagged 0 stayed where the potentials put them, and those tagged 2 moved as one body. The undoped stacks' and crystalline oxides' values were calculated beforehand in the DFT code, with the same PAW files. A threshold shift is the vacuum step of a blank, which is the same stack with a layer of HfO₂, less this stack's. In trials with P alone, no chain of bonds joined the silica to the hafnia in 3 of 16 cells. The shift of such a cell is that of two separate faces with the oxide between them, and not of a bonded gate stack.", "check_against_measurements": "This method missed its check: for six elements, differences between mean shifts were 0.32 V off, where 0.25 was allowed and predicting no change gives 0.44. That supports a large change's direction, and not its size. The other quantities are unchecked. No measured shift was compared for Nb. No measured shift was compared for P.", "limits": "There is no silicon channel, gate metal or fixed charge, and the layer was put at the interface by hand. The potentials have no explicit long-range electrostatics. PET-MAD's energies favour large dipoles more than r²SCAN's do, so it probably exaggerates differences between layers. The slab's free faces can set its gap. The melt's height is fixed by an assumed volume for each oxide, which the added thickness mostly repeats.", "note": "This is one small glass. Its step scatters from glass to glass by 0.6 to 1.2 V, depending on the layer, so only the mean of many is a prediction. A state's shares are as the DFT code divides it among the atoms, and another division would give other shares.", "zero_of_the_shifts": "The blank only adds HfO₂ to HfO₂, which should shift nothing, yet its vacuum step lies 0.26 ± 0.05 V from that of the stack with no layer, for an unknown cause. So the zero of these shifts is unsure by about that much, and those from the blank were mostly more negative than the measured ones.", "threshold_shift_of_all_cells_V": {"mean": -0.368, "standard_error": 0.099, "cells": 125, "mean_from_the_stack_with_no_layer": -0.098}, "r2SCAN": {"vacuum_step_hafnia_less_silica_eV": -0.459, "slab_gap_eV": 3.083, "highest_filled_state_shares": {"O": 0.95, "Si": 0.0, "Hf": 0.05, "P": 0.0, "Nb": 0.0}, "lowest_empty_state_shares": {"O": 0.31, "Si": 0.02, "Hf": 0.01, "P": 0.0, "Nb": 0.66}, "threshold_shift_V": -0.958, "largest_force_left_eV_per_angstrom": 0.261, "dopants": {"Nb": {"effective_coordination_number": 5.07, "oxygen_bond_angstrom": 1.936, "share_of_its_oxygens_on_Si": 0.33, "share_of_its_oxygens_on_Hf": 0.39}, "P": {"effective_coordination_number": 3.9, "oxygen_bond_angstrom": 1.54, "share_of_its_oxygens_on_Si": 0.13, "share_of_its_oxygens_on_Hf": 0.67}}, "Si_O_Si_bridges": 44, "oxygens_on_one_Si": 8, "O_O_bonds": 0}, "structure_from_the_learned_potentials": {"cell_angstrom": [10.5, 10.5, 30.0], "elements": "O O O O O O Si O O O O O Si Si O O Si O O Si O O Si Si O O O Si O Si Si O O O O O Si O O O Si O O Si Si Si O Si Si Si Si Si O O Si Si O O O O O Si O O Si O O O O O O O Hf O Hf Hf O Hf Hf Hf O Hf O O O O O O O Hf Hf O Hf Hf O O O O Hf O O O Hf O O O O Hf O O O O O Hf O O O Hf Hf Hf O Hf O O O Hf Hf O O O O O O O O O O Hf Hf O O O Hf O P O O Nb Nb O Nb O O O O O O P O O O P O O P O Nb O O O O O", "tags": "1101110100001111010000111111010101100110101000101111100111111001100000012111212122221221212121112122112121121112211121111222212211221222212111221111111111111111111111111111", "positions_angstrom": [[8.282, 2.481, 11.529], [1.078, 0.617, 14.905], [5.738, 10.232, 6.208], [2.617, 7.292, 17.568], [2.637, 6.758, 12.043], [3.895, 0.068, 10.644], [6.43, 6.566, 7.436], [1.162, 7.825, 13.964], [1.25, 0.537, 7.321], [0.655, 1.933, 5.201], [3.642, 8.702, 6.646], [6.142, 5.999, 8.958], [5.087, 4.411, 11.685], [5.35, 7.026, 9.912], [10.039, 1.361, 9.016], [2.091, 2.902, 14.118], [0.728, 7.141, 7.837], [2.253, 1.812, 9.357], [9.621, 7.134, 5.291], [8.644, 1.46, 8.176], [10.139, 5.967, 7.595], [3.02, 0.403, 5.528], [1.97, 8.136, 12.594], [6.652, 10.298, 13.359], [7.372, 9.242, 12.362], [5.186, 0.362, 12.896], [9.483, 6.159, 14.49], [2.646, 5.313, 12.783], [0.461, 9.756, 5.096], [3.72, 0.036, 12.257], [0.999, 1.764, 8.358], [6.34, 8.334, 10.218], [2.16, 6.698, 7.185], [0.655, 7.484, 9.429], [5.806, 3.161, 10.858], [4.944, 6.432, 6.722], [1.363, 0.512, 5.705], [7.621, 2.442, 9.001], [9.132, 9.214, 10.245], [7.773, 0.113, 7.95], [2.952, 0.318, 9.361], [8.379, 9.39, 5.779], [8.123, 3.318, 16.739], [7.14, 9.61, 6.836], [4.124, 10.233, 6.586], [3.674, 7.267, 7.357], [0.121, 3.584, 15.748], [10.28, 2.947, 6.186], [0.554, 6.408, 14.39], [7.509, 9.421, 10.734], [0.336, 8.914, 10.151], [7.083, 2.144, 10.497], [3.437, 4.257, 11.825], [0.056, 8.493, 7.242], [9.87, 8.713, 5.789], [1.346, 1.576, 13.6], [10.362, 1.674, 12.941], [0.799, 8.778, 11.69], [5.198, 5.982, 11.166], [5.654, 4.377, 13.214], [7.736, 0.974, 13.613], [9.252, 5.818, 6.239], [8.962, 2.128, 6.724], [3.257, 9.086, 12.801], [8.78, 2.079, 13.003], [9.746, 4.379, 5.595], [3.961, 7.389, 8.952], [6.796, 8.162, 7.5], [7.65, 5.815, 6.644], [4.055, 0.388, 8.079], [0.745, 3.134, 7.501], [1.59, 9.858, 9.544], [5.2, 6.664, 23.374], [9.765, 0.77, 19.446], [3.328, 0.432, 20.23], [8.627, 7.465, 17.821], [5.199, 2.78, 24.847], [6.937, 6.042, 20.501], [3.449, 4.076, 24.477], [0.067, 2.373, 20.715], [1.7, 2.781, 24.85], [6.951, 9.327, 24.475], [10.45, 0.298, 23.089], [6.949, 2.827, 22.893], [4.738, 8.468, 16.392], [5.202, 8.033, 24.845], [5.199, 10.473, 24.899], [9.898, 8.665, 19.18], [3.448, 2.826, 22.893], [1.082, 8.767, 17.815], [3.45, 9.327, 24.475], [4.684, 9.447, 20.696], [6.947, 4.077, 24.477], [1.574, 4.839, 19.059], [5.246, 6.863, 21.27], [1.634, 1.184, 21.232], [3.45, 0.299, 23.086], [0.938, 0.328, 17.45], [8.698, 6.663, 23.375], [10.453, 8.077, 22.889], [10.131, 8.095, 16.715], [8.718, 1.989, 21.386], [10.45, 9.324, 24.476], [4.617, 0.457, 18.507], [3.451, 5.549, 23.088], [1.559, 3.912, 20.823], [4.897, 1.699, 21.214], [1.699, 6.663, 23.373], [7.836, 2.178, 18.853], [7.256, 7.952, 19.448], [5.62, 4.371, 21.207], [8.7, 8.032, 24.846], [8.699, 10.473, 24.904], [6.783, 2.644, 20.73], [5.436, 3.169, 19.065], [8.007, 4.241, 20.302], [10.45, 2.824, 22.895], [6.036, 9.49, 19.209], [10.415, 7.588, 20.727], [3.812, 3.649, 20.841], [3.358, 5.462, 19.805], [5.201, 1.413, 23.375], [3.451, 8.076, 22.891], [1.699, 5.222, 24.9], [5.199, 5.223, 24.902], [4.231, 2.396, 17.741], [1.699, 1.413, 23.377], [8.701, 2.782, 24.85], [8.749, 6.654, 21.244], [7.381, 5.737, 18.518], [8.696, 5.222, 24.903], [6.948, 5.549, 23.088], [0.362, 6.37, 19.163], [6.953, 8.077, 22.89], [1.699, 8.031, 24.844], [6.952, 0.301, 23.087], [1.7, 10.472, 24.903], [3.532, 7.619, 20.607], [10.448, 4.077, 24.479], [1.743, 6.972, 21.309], [7.811, 10.236, 17.99], [3.002, 2.338, 19.357], [8.702, 1.414, 23.378], [10.447, 5.549, 23.089], [1.878, 0.339, 16.225], [2.33, 9.39, 16.193], [4.618, 6.009, 16.777], [5.25, 4.972, 15.002], [8.536, 4.143, 18.362], [2.452, 0.984, 12.585], [1.83, 4.121, 15.588], [6.336, 9.53, 14.791], [9.301, 5.513, 17.141], [2.512, 3.934, 17.35], [3.372, 5.24, 14.274], [1.301, 5.932, 15.756], [7.156, 7.872, 16.435], [4.116, 7.309, 17.347], [7.23, 0.348, 20.217], [10.32, 3.567, 18.969], [4.705, 7.748, 18.708], [6.027, 8.171, 15.463], [2.282, 9.17, 19.692], [8.644, 3.399, 13.905], [8.301, 0.703, 19.078], [2.974, 1.384, 16.337], [8.792, 4.546, 15.378], [6.952, 0.482, 10.548], [7.058, 5.222, 15.386], [5.616, 7.114, 14.487], [4.887, 3.469, 15.978], [1.08, 5.219, 13.302]]}, "structure_after_r2SCAN": {"cell_angstrom": [10.5, 10.5, 30.0], "elements": "O O O O O O Si O O O O O Si Si O O Si O O Si O O Si Si O O O Si O Si Si O O O O O Si O O O Si O O Si Si Si O Si Si Si Si Si O O Si Si O O O O O Si O O Si O O O O O O O Hf O Hf Hf O Hf Hf Hf O Hf O O O O O O O Hf Hf O Hf Hf O O O O Hf O O O Hf O O O O Hf O O O O O Hf O O O Hf Hf Hf O Hf O O O Hf Hf O O O O O O O O O O Hf Hf O O O Hf O P O O Nb Nb O Nb O O O O O O P O O O P O O P O Nb O O O O O", "tags": "1101110100001111010000111111010101100110101000101111100111111001100000012111212122221221212121112122112121121112211121111222212211221222212111221111111111111111111111111111", "positions_angstrom": [[8.336, 2.479, 11.584], [1.262, 0.575, 14.834], [5.738, 10.232, 6.208], [2.645, 7.495, 17.525], [2.718, 6.825, 11.972], [3.929, 0.045, 10.652], [6.43, 6.566, 7.436], [1.252, 7.737, 14.012], [1.25, 0.537, 7.321], [0.655, 1.933, 5.201], [3.642, 8.702, 6.646], [6.142, 5.999, 8.958], [5.151, 4.416, 11.714], [5.365, 7.029, 9.924], [10.043, 1.352, 9.006], [2.066, 2.981, 14.147], [0.728, 7.141, 7.837], [2.253, 1.793, 9.358], [9.621, 7.134, 5.291], [8.644, 1.46, 8.176], [10.139, 5.967, 7.595], [3.02, 0.403, 5.528], [1.998, 8.131, 12.627], [6.734, 10.25, 13.404], [7.408, 9.186, 12.383], [5.26, 0.298, 12.93], [9.6, 6.026, 14.574], [2.707, 5.367, 12.712], [0.461, 9.756, 5.096], [3.783, 0.044, 12.274], [0.999, 1.764, 8.358], [6.357, 8.338, 10.219], [2.16, 6.698, 7.185], [0.663, 7.48, 9.427], [5.872, 3.158, 10.896], [4.944, 6.432, 6.722], [1.363, 0.512, 5.705], [7.656, 2.439, 9.036], [9.159, 9.197, 10.265], [7.773, 0.113, 7.95], [2.965, 0.304, 9.38], [8.379, 9.39, 5.779], [8.069, 3.297, 16.857], [7.14, 9.61, 6.836], [4.124, 10.233, 6.586], [3.674, 7.267, 7.357], [0.173, 3.452, 15.998], [10.28, 2.947, 6.186], [0.664, 6.271, 14.362], [7.54, 9.402, 10.763], [0.359, 8.893, 10.189], [7.144, 2.139, 10.545], [3.5, 4.277, 11.79], [0.056, 8.493, 7.242], [9.87, 8.713, 5.789], [1.443, 1.619, 13.569], [10.454, 1.632, 12.911], [0.803, 8.751, 11.73], [5.268, 5.992, 11.186], [5.71, 4.379, 13.242], [7.832, 0.916, 13.622], [9.252, 5.818, 6.239], [8.962, 2.128, 6.724], [3.231, 9.147, 12.859], [8.872, 2.041, 13.039], [9.746, 4.379, 5.595], [3.961, 7.389, 8.952], [6.796, 8.162, 7.5], [7.65, 5.815, 6.644], [4.055, 0.388, 8.079], [0.745, 3.134, 7.501], [1.605, 9.844, 9.57], [5.127, 6.72, 23.529], [9.781, 0.684, 19.704], [3.401, 0.551, 20.357], [8.832, 7.376, 17.973], [5.126, 2.836, 25.002], [6.883, 6.078, 20.592], [3.376, 4.132, 24.632], [-0.002, 2.388, 20.883], [1.627, 2.837, 25.004], [6.878, 9.383, 24.63], [10.377, 0.353, 23.244], [6.876, 2.882, 23.048], [4.984, 8.547, 16.626], [5.129, 8.088, 25.0], [5.126, 10.528, 25.054], [9.996, 8.693, 19.284], [3.374, 2.881, 23.047], [1.152, 8.986, 17.927], [3.376, 9.383, 24.63], [4.712, 9.514, 20.742], [6.874, 4.132, 24.632], [1.419, 4.911, 19.27], [5.188, 6.905, 21.414], [1.636, 1.27, 21.358], [3.376, 0.354, 23.24], [0.644, 0.412, 17.298], [8.624, 6.718, 23.53], [10.38, 8.133, 23.043], [10.331, 8.015, 16.881], [8.646, 2.004, 21.541], [10.377, 9.38, 24.631], [4.556, 0.6, 18.595], [3.378, 5.605, 23.243], [1.445, 3.981, 21.032], [4.874, 1.777, 21.373], [1.626, 6.718, 23.528], [7.991, 2.174, 19.03], [7.255, 7.981, 19.506], [5.532, 4.396, 21.183], [8.627, 8.087, 25.001], [8.626, 10.529, 25.059], [6.746, 2.668, 20.822], [5.774, 3.178, 18.918], [7.974, 4.282, 20.447], [10.377, 2.88, 23.05], [6.038, 9.497, 19.213], [10.312, 7.653, 20.897], [3.635, 3.815, 21.16], [3.204, 5.585, 20.036], [5.128, 1.469, 23.529], [3.378, 8.132, 23.045], [1.626, 5.278, 25.055], [5.126, 5.278, 25.056], [4.286, 2.585, 17.914], [1.626, 1.468, 23.531], [8.628, 2.838, 25.004], [8.63, 6.742, 21.42], [7.422, 5.751, 18.617], [8.623, 5.278, 25.058], [6.875, 5.604, 23.242], [-0.018, 6.281, 19.384], [6.88, 8.133, 23.044], [1.626, 8.087, 24.999], [6.879, 0.356, 23.242], [1.627, 10.528, 25.057], [3.496, 7.693, 20.743], [10.375, 4.132, 24.634], [1.645, 7.09, 21.428], [7.862, 10.265, 18.126], [3.16, 2.561, 19.609], [8.628, 1.47, 23.533], [10.374, 5.605, 23.244], [1.806, 0.563, 16.294], [2.606, 9.798, 16.522], [4.61, 6.082, 16.838], [5.2, 5.049, 15.001], [8.487, 4.113, 18.482], [2.597, 1.1, 12.566], [1.872, 3.922, 15.845], [6.479, 9.522, 14.871], [9.354, 5.424, 17.22], [2.502, 4.126, 17.666], [3.483, 5.39, 14.164], [1.432, 5.747, 15.702], [7.378, 7.84, 16.49], [4.152, 7.377, 17.438], [7.178, 0.365, 20.316], [10.3, 3.532, 19.122], [4.67, 7.717, 18.856], [6.202, 8.181, 15.604], [2.313, 9.288, 19.761], [8.781, 3.301, 14.024], [8.332, 0.686, 19.256], [2.613, 1.85, 16.525], [8.788, 4.495, 15.482], [7.017, 0.473, 10.587], [7.076, 5.155, 15.375], [5.684, 7.155, 14.642], [4.682, 3.587, 16.004], [1.128, 5.258, 13.124]]}, "run_times": ["melt and quench of 2 cells with the learned potential PET-MAD, 64 runs (172 atoms): 2,159 to 6,848 s each on 4 vCPUs (AMD EPYC, Intel Xeon).", "r²SCAN relaxation, 127 runs (172 atoms): 137 to 785 s each on 16 vCPUs (AMD EPYC, Intel Xeon).", "HSE06 single point, 4 runs (172 atoms): 536 to 922 s each on 16 vCPUs (AMD EPYC, Intel Xeon)."]}